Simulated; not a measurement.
{"formula": "Bi2GaO5", "space_group": "C2/c", "property": "phonon spectrum", "method": {"name": "harmonic phonons by finite displacements in r²SCAN", "program": "Our DFT code for the forces and phonopy 4.13 for the interpolation, with our own scripts for the force constants and sums", "known_error": "In our tests of r²SCAN, 11 of 136 crystals with a measured structure had an imaginary mode, and in 7 crystals whose lowest mode was at 20i to 73i cm⁻¹, VASP's lay within 9 cm⁻¹ of it."}, "notes": ["The force constants are from frozen waves at 6 distinct wavevectors, on a superlattice that is at least 13 Å across.", "The electrons are smeared by 0.15 eV, which weakens any anomaly that comes from the Fermi surface.", "The zone's boundary is listed only where a wave doubles the cell.", "In a metal an imaginary mode can depend on the functional: in our test on a compound without moments, one of about 70i cm⁻¹ in r²SCAN was a real 75 in PBEsol.", "The k-points can move a metal's low modes far: in our tests a denser mesh raised one by half in one metal, and made a large imaginary one real in another.", "The dispersion's lines are in the reciprocal axes of the conventional cell, and run from Γ up to the wave that doubles the primitive cell. A point with * is interpolated, which is least sure for the lowest branches, and can make a real mode imaginary. Only the lowest and the highest modes are listed, and … stands for the rest.", "A negative frequency is an imaginary one.", "Wavevectors q are in the reciprocal axes of the conventional cell.", "The vibrations are calculated without spin–orbit coupling, which can shift them with such heavy atoms."], "caution": "Some of these results are doubtful; see the notes after them.", "values": {"has_imaginary_modes": true, "most_imaginary_frequency_cm-1": -403, "most_imaginary_at": "Γ", "highest_frequency_cm-1": 718, "optical_frequencies_at_gamma_cm-1": [-403, -87, 49, 54, 60, 63, 63, 67, 74, 75, 77, 78, 94, 97, 102, 103, 105, 111, 115, 118, 121, 127, 127, 128, 128, 129, 146, 151, 155, 155, 158, 164, 172, 186, 188, 188, 194, 195, 197, 208, 209, 212, 217, 218, 224, 227, 237, 245, 250, 254, 256, 264, 269, 271, 273, 281, 299, 301, 311, 315, 316, 325, 334, 337, 357, 361, 361, 386, 393, 399, 416, 428, 433, 446, 470, 472, 499, 563, 563, 589, 598, 613, 614, 617, 634, 635, 639, 658, 673, 696, 705, 716, 718], "frequencies_at_zone_boundary_cm-1": {"q = (1/2, 1/2, 1/2)": [-371, -89, 40, 48, 50, 52, 54, 57, 64, 65, 68, 71, 74, 81, 90, 92, 98, 99, 105, 110, 113, 117, 118, 121, 123, 128, 131, 133, 141, 145, 149, 150, 151, 158, 169, 171, 177, 181, 182, 194, 196, 203, 207, 211, 214, 218, 219, 226, 230, 238, 241, 246, 246, 248, 256, 259, 262, 275, 279, 304, 305, 315, 320, 323, 325, 340, 347, 351, 367, 382, 384, 392, 404, 409, 423, 428, 452, 458, 485, 491, 561, 564, 589, 595, 595, 613, 619, 631, 638, 647, 658, 666, 705, 707, 715, 715], "q = (1, 0, 0)": [-335, -90, 38, 43, 46, 50, 52, 54, 56, 58, 69, 79, 80, 80, 84, 87, 91, 92, 98, 103, 108, 111, 112, 112, 128, 134, 136, 138, 141, 142, 149, 154, 155, 158, 169, 170, 171, 172, 184, 189, 190, 193, 205, 213, 214, 216, 224, 232, 232, 234, 240, 247, 248, 258, 259, 262, 279, 279, 284, 299, 306, 308, 309, 323, 332, 337, 341, 360, 362, 387, 388, 392, 396, 420, 422, 426, 430, 474, 478, 495, 558, 564, 597, 602, 602, 612, 626, 629, 638, 644, 650, 666, 705, 709, 713, 713], "q = (1/2, 1/2, 0)": [-245, -218, 36, 48, 51, 55, 56, 60, 63, 65, 70, 76, 76, 78, 82, 88, 97, 103, 109, 111, 114, 116, 121, 125, 127, 127, 130, 135, 142, 142, 146, 148, 149, 157, 167, 170, 175, 177, 178, 188, 196, 207, 212, 215, 218, 219, 224, 226, 234, 237, 241, 244, 245, 245, 252, 255, 263, 273, 299, 299, 308, 312, 324, 324, 328, 335, 346, 356, 370, 374, 387, 389, 401, 414, 424, 431, 431, 474, 479, 495, 562, 563, 587, 596, 598, 616, 619, 630, 637, 646, 660, 665, 704, 707, 715, 716], "q = (0, 0, 1/2)": [-242, -242, 36, 36, 43, 43, 49, 49, 62, 62, 73, 73, 77, 77, 88, 88, 96, 96, 107, 107, 114, 114, 119, 119, 128, 128, 132, 132, 140, 140, 145, 145, 161, 161, 166, 166, 185, 185, 191, 191, 197, 197, 205, 205, 213, 213, 224, 224, 232, 232, 240, 240, 253, 253, 264, 264, 275, 275, 298, 298, 308, 308, 316, 316, 325, 325, 351, 351, 369, 369, 394, 394, 399, 399, 426, 426, 463, 463, 489, 489, 562, 562, 600, 600, 608, 608, 627, 627, 636, 636, 665, 665, 707, 707, 714, 714], "q = (1, 0, 1/2)": [-216, -216, 30, 30, 44, 44, 55, 55, 60, 60, 72, 72, 74, 74, 82, 82, 98, 98, 102, 102, 111, 111, 115, 115, 123, 123, 127, 127, 140, 140, 150, 150, 160, 160, 171, 171, 178, 178, 194, 194, 195, 195, 201, 201, 214, 214, 222, 222, 237, 237, 241, 241, 262, 262, 266, 266, 274, 274, 298, 298, 305, 305, 309, 309, 340, 340, 345, 345, 365, 365, 391, 391, 411, 411, 426, 426, 457, 457, 486, 486, 562, 562, 593, 593, 615, 615, 623, 623, 637, 637, 665, 665, 701, 701, 717, 717]}, "dispersion_cm-1": {"(ζ, 0, 0)": {"ζ = 0": [-403, -87, 0, 0, 0, 49, 54, 60, 63, 63, 67, 74, 75, 77, 78, 94, 97, 102, "…", 673, 696, 705, 716, 718], "ζ = 1/2*": [-271, -218, 26, 30, 40, 45, 55, 56, 60, 60, 70, 71, 75, 79, 79, "…", 666, 701, 704, 715, 717], "ζ = 1": [-335, -90, 38, 43, 46, 50, 52, 54, 56, 58, 69, 79, 80, 80, 84, "…", 666, 705, 709, 713, 713]}, "(0, ζ, 0)": {"ζ = 0": [-403, -87, 0, 0, 0, 49, 54, 60, 63, 63, 67, 74, 75, 77, 78, 94, 97, 102, "…", 673, 696, 705, 716, 718], "ζ = 1/2*": [-350, -84, 38, 48, 51, 55, 56, 61, 65, 68, 69, 73, 76, 78, 84, "…", 666, 703, 708, 715, 716], "ζ = 1": [-335, -90, 38, 43, 46, 50, 52, 54, 56, 58, 69, 79, 80, 80, 84, "…", 666, 705, 709, 713, 713]}, "(0, 0, ζ)": {"ζ = 0": [-403, -87, 0, 0, 0, 49, 54, 60, 63, 63, 67, 74, 75, 77, 78, 94, 97, 102, "…", 673, 696, 705, 716, 718], "ζ = 1/4*": [-355, -133, 20, 21, 35, 49, 50, 52, 59, 68, 70, 72, 76, 77, 80, "…", 670, 700, 707, 715, 717], "ζ = 1/2": [-242, -242, 36, 36, 43, 43, 49, 49, 62, 62, 73, 73, 77, 77, 88, 88, 96, 96, 107, 107, 114, 114, 119, 119, 128, 128, 132, 132, 140, 140, "…", 627, 627, 636, 636, 665, 665, 707, 707, 714, 714]}}, "density_of_states": {"bin_width_cm-1": 40, "percent_of_modes": [1, 11, 10, 11, 8, 9, 8, 6, 5, 5, 4, 2, 2, 0, 4, 5, 3, 4], "percent_imaginary": 2.1}, "mean_frequency_cm-1": null, "zero_point_energy_meV_per_atom": null, "vibrational_entropy_J_per_K_mol_atoms": null, "isochoric_heat_capacity_J_per_K_mol_atoms": null}, "structure": {"cell": {"a": 15.566, "b": 6.98, "c": 10.801, "beta": 122.36}, "sites": [["Bi", "8f", 0.0412, 0.2323, 0.4829], ["Bi", "8f", 0.1418, 0.3858, 0.8462], ["Ga", "8f", 0.1932, 0.1028, 0.3017], ["O", "8f", 0.0082, 0.3653, 0.88], ["O", "8f", 0.0942, 0.0259, 0.1156], ["O", "8f", 0.1335, 0.3068, 0.3359], ["O", "8f", 0.1861, 0.3561, 0.6849], ["O", "8f", 0.2128, 0.0905, 0.9326]], "relaxed_in": "r²SCAN", "starting_structure": "a calculated one from the Alexandria database"}, "ground_state": {"method": "r²SCAN", "program": "our DFT code", "energy_above_hull_meV_per_atom": 87, "magnetic_order": "none"}, "notes_on_the_results": {"notes": ["The imaginary modes weren't calculated again with more k-points, although too few can make one where the bands are steep.", "There are imaginary modes at 6 of the 6 wavevectors that were calculated. The lowest calculated mode is 403i cm⁻¹ at Γ. It has 100% of its kinetic energy on O. O moves furthest. So the crystal, as calculated, would distort at 0 K.", "The sums over the modes don't count as values, since they need every mode to be real. With every imaginary mode, which is 2.1% of all, taken as a real one of the same size, the sums over the zone give a mean frequency of 285 cm⁻¹, a zero-point energy of 53.1 meV per atom, and at 298 K an entropy of 26.0 and a heat capacity of 20.6 J/(K·mol of atoms). The lowest gap in the spectrum runs from 499 to 558 cm⁻¹.", "It's calculated as a metal, without LO–TO splitting, so if the real crystal has a gap, the top of each band of modes may be too low.", "The remaining notes are on the crystal's structure and ground state.", "The ground state's Fermi level lies about 0.7 eV below a gap of about 2.3 eV, with 4 holes between them for every 32 atoms.", "By the formula's charges, its Bi has a partly filled s shell, so in the real crystal those ions may split into two valences and open a gap. In our tests BaBiO₃, SrBiO₃ and BiO₂ were metals with one Bi site, but had gaps in lower forms with two."]}, "run_times": {"this_property": ["Our DFT code, r²SCAN single point, 217 runs: from 26 s (32 atoms, 96 k-points) to 7.9 min (64 atoms, 48 k-points) on 16 vCPUs, summing to 9.2 h.", "phonopy, phonon spectrum and thermal properties from given force constants (32 atoms): 3 s on 4 vCPUs (AMD EPYC).", "phonopy, phonon density of states from given force constants (32 atoms): 3 s on 4 vCPUs (AMD EPYC).", "phonopy, phonon dispersion from given force constants (32 atoms): 2 s on 4 vCPUs (AMD EPYC).", "Together these used 147 vCPU-hours."]}}